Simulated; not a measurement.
{"material": "amorphous SiO₂/largely crystalline HfO₂ with an oxide layer of 50% P and 50% V, at 10.9×10¹⁴ cations/cm²", "family": "thinner and thicker dipole layers between amorphous silica and largely crystalline hafnia", "design": {"dopant": "P", "codopant": "V", "share": 50, "cations": 12}, "added_cations_1e14_per_cm2": {"P": 5.44, "V": 5.44}, "method": "Learned potentials made this structure. NEP89 quenched the two films, and PET-MAD relaxed them, and then, with every mass set to 25 u, melted the middle of the stack at 5000 K, held it at 3200 K for 4.5 ps, cooled it to 1400 K in 9 ps and then to 100 K, and relaxed it. r²SCAN at 500 eV (PAW, Γ point, dipole correction) then relaxed it for up to 12 steps, towards 0.12 eV/Å. Atoms tagged 0 stayed where the potentials put them, and those tagged 2 moved as one body. The undoped stacks' and crystalline oxides' values were calculated beforehand in the DFT code, with the same PAW files. A threshold shift is the vacuum step of a blank, which is the same stack with a layer of HfO₂, less this stack's. In trials with P alone, at eight cations a cell, no chain of bonds joined the silica to the hafnia in 3 of 16 cells. The shift of such a cell is that of two separate faces with the oxide between them, and not of a bonded gate stack. The blank's layer has as many cations as this one. What HSE06 adds to the blank is taken from a blank with eight. No cell was tested for whether bonds still join the silica to the hafnia.", "check_against_measurements": "At this dose the method failed its check. With La, Al and Y, mean shifts from the blank were 0.37 V off, where predicting no shift gives 0.29, though the three came out in the measured order. From the stack with no layer, which wasn't the check's zero, they were 0.20 V off. The measured values were interpolated or scaled from other doses, and the other elements and quantities are unchecked at this one. No measured shift was compared for P. No measured shift was compared for V.", "limits": "There is no silicon channel, gate metal or fixed charge, and the layer was put at the interface by hand. The potentials have no explicit long-range electrostatics. PET-MAD's energies favour large dipoles more than r²SCAN's do, so it probably exaggerates differences between layers. The slab's free faces can set its gap. The melt's height is fixed by an assumed volume for each oxide, which the added thickness mostly repeats.", "note": "This is one small glass. Its step scatters from glass to glass by 0.6 to 1.2 V, depending on the layer, so only the mean of many is a prediction. A state's shares are as the DFT code divides it among the atoms, and another division would give other shares.", "zero_of_the_shifts": "The blank only adds HfO₂ to HfO₂, which should shift nothing, yet its vacuum step lies 0.41 ± 0.05 V from that of the stack with no layer, for an unknown cause. So the zero of these shifts is unsure by about that much, and those from the blank were mostly more negative than the measured ones.", "r2SCAN": {"vacuum_step_hafnia_less_silica_eV": -1.457, "slab_gap_eV": 1.758, "highest_filled_state_shares": {"Si": 0.0, "O": 0.94, "Hf": 0.0, "P": 0.05, "V": 0.0}, "lowest_empty_state_shares": {"Si": 0.0, "O": 0.25, "Hf": 0.02, "P": 0.0, "V": 0.73}, "threshold_shift_V": 0.142, "largest_force_left_eV_per_angstrom": 0.465, "dopants": {"P": {"effective_coordination_number": 3.94, "oxygen_bond_angstrom": 1.537, "share_of_its_oxygens_on_Si": 0.17, "share_of_its_oxygens_on_Hf": 0.48}, "V": {"effective_coordination_number": 3.85, "oxygen_bond_angstrom": 1.722, "share_of_its_oxygens_on_Si": 0.04, "share_of_its_oxygens_on_Hf": 0.46}}, "Si_O_Si_bridges": 46, "oxygens_on_one_Si": 5, "O_O_bonds": 0}, "structure_from_the_learned_potentials": {"cell_angstrom": [10.5, 10.5, 32.0], "elements": "Si Si Si Si O Si O O O O O O O O Si O Si O O O O Si Si O Si O Si Si O Si O Si O O Si O O Si Si O Si O O O Si O Si O O O O O O O O Si O O O Si O O O O O O Si O O O Si O O O O Hf Hf Hf O O Hf O Hf O Hf O O Hf O O Hf Hf O O Hf Hf O O Hf Hf O O O O Hf O O Hf O Hf O O Hf O O O O O O O Hf O O O O Hf Hf O O O O O Hf Hf O O O O O O O O Hf Hf O O O P V O P O O V O P P V O O O V O O P O O O O O O P O V O O O O O O O V O O O O", "tags": "101101010100101010011001100100000010100100011100110111110010110101011110122222222111122111122121111111221112212121212212111211212211122212122222111111111111111111111111111111111111111111", "positions_angstrom": [[5.172, 9.852, 11.87], [0.029, 0.477, 6.269], [3.932, 1.873, 11.637], [1.324, 1.213, 9.956], [0.359, 4.674, 5.63], [9.216, 2.659, 11.156], [9.82, 3.483, 7.652], [8.565, 1.282, 11.753], [0.684, 6.24, 7.84], [4.11, 8.175, 16.194], [0.181, 1.954, 5.618], [3.672, 9.9, 7.921], [10.165, 7.638, 10.046], [10.15, 7.222, 5.641], [4.434, 3.906, 9.553], [7.643, 7.976, 5.719], [10.288, 6.242, 9.191], [6.54, 6.491, 7.517], [8.519, 3.264, 5.349], [4.844, 10.182, 10.271], [1.32, 8.368, 12.056], [5.299, 6.483, 8.529], [2.772, 0.63, 7.32], [3.611, 3.006, 12.811], [8.248, 10.204, 11.388], [7.267, 3.893, 7.571], [9.726, 9.904, 8.79], [1.97, 5.045, 11.003], [4.418, 3.445, 8.02], [9.18, 8.419, 6.146], [9.658, 9.838, 5.47], [4.358, 3.107, 6.45], [4.987, 6.878, 5.438], [2.139, 1.494, 8.548], [9.225, 5.294, 13.147], [1.559, 10.446, 6.478], [4.124, 8.603, 12.194], [0.732, 6.16, 6.21], [6.57, 6.749, 5.929], [5.25, 7.971, 9.118], [3.713, 6.039, 6.101], [9.44, 8.628, 7.765], [3.912, 6.239, 7.705], [4.847, 2.684, 10.549], [4.143, 9.146, 9.264], [2.786, 6.338, 11.522], [8.556, 4.02, 8.526], [9.779, 0.637, 7.714], [4.725, 0.777, 12.494], [9.903, 6.544, 12.386], [2.232, 6.563, 5.708], [0.199, 2.265, 10.538], [5.35, 5.269, 9.628], [9.324, 9.174, 12.062], [8.351, 3.179, 9.88], [10.3, 7.954, 11.668], [7.074, 5.351, 5.278], [8.817, 5.601, 8.849], [9.12, 3.924, 12.246], [9.993, 3.36, 6.041], [0.59, 5.282, 10.226], [2.527, 1.265, 11.064], [3.708, 4.437, 5.753], [0.563, 10.262, 9.713], [3.584, 1.677, 6.361], [1.507, 4.137, 12.302], [7.146, 3.866, 5.947], [2.914, 4.216, 10.015], [2.834, 8.456, 9.934], [8.439, 10.036, 9.771], [2.791, 7.972, 11.487], [5.812, 2.971, 5.716], [0.535, 5.208, 23.158], [0.744, 6.625, 26.669], [7.747, 6.624, 26.662], [4.247, 0.006, 25.191], [5.996, 2.67, 26.292], [7.746, 0.007, 25.193], [5.996, 4.141, 24.899], [9.498, 6.669, 24.706], [9.495, 2.67, 26.298], [8.067, 7.95, 22.629], [9.745, 4.943, 19.138], [0.124, 8.021, 22.029], [1.485, 7.814, 20.514], [5.998, 6.668, 24.706], [9.497, 4.141, 24.908], [5.773, 1.215, 22.452], [0.593, 0.144, 23.054], [4.482, 5.342, 23.024], [9.288, 9.65, 22.565], [7.747, 5.255, 25.189], [7.742, 3.818, 26.719], [1.398, 2.881, 22.356], [0.747, 5.257, 25.194], [10.066, 3.457, 22.658], [2.102, 9.168, 14.629], [9.686, 4.922, 21.159], [6.457, 10.165, 18.723], [2.404, 0.967, 22.336], [3.984, 2.536, 22.642], [6.477, 2.705, 21.262], [2.493, 1.421, 24.709], [2.495, 9.394, 24.908], [9.769, 7.674, 17.562], [2.391, 9.489, 21.369], [6.042, 10.398, 20.86], [0.744, 0.008, 25.194], [5.998, 1.418, 24.709], [6.151, 6.525, 22.628], [2.492, 6.672, 24.711], [10.496, 6.822, 19.335], [4.246, 5.256, 25.19], [0.608, 3.448, 19.013], [4.248, 6.622, 26.664], [2.484, 4.371, 14.604], [9.495, 9.392, 24.903], [4.247, 3.815, 26.717], [4.198, 0.004, 22.97], [5.997, 9.39, 24.902], [4.332, 9.222, 20.911], [7.664, 0.255, 23.074], [7.862, 5.257, 23.119], [0.746, 1.375, 26.669], [3.866, 1.148, 20.628], [9.456, 6.467, 22.568], [2.496, 2.669, 26.294], [2.723, 5.509, 18.21], [7.745, 9.066, 26.719], [0.743, 9.067, 26.72], [2.224, 5.928, 20.95], [5.396, 6.088, 18.707], [3.088, 4.275, 22.095], [2.495, 7.92, 26.296], [4.247, 9.064, 26.718], [0.746, 3.818, 26.722], [4.228, 10.084, 18.815], [7.746, 1.375, 26.668], [1.4, 1.306, 20.319], [4.245, 1.373, 26.663], [2.496, 4.142, 24.905], [9.496, 1.421, 24.712], [5.997, 7.918, 26.292], [9.495, 7.919, 26.292], [9.7, 1.462, 15.432], [5.451, 1.595, 18.593], [3.985, 4.326, 20.327], [6.639, 6.732, 19.341], [0.726, 1.828, 15.61], [9.243, 10.161, 20.665], [5.524, 8.675, 15.646], [0.908, 3.457, 16.326], [6.253, 7.268, 15.286], [0.819, 5.084, 15.68], [9.125, 2.345, 21.305], [2.278, 3.422, 13.468], [7.567, 6.375, 15.402], [1.179, 1.859, 18.801], [3.431, 7.699, 19.764], [0.978, 8.389, 16.894], [6.24, 9.301, 16.875], [2.322, 8.148, 15.797], [8.077, 3.841, 19.154], [8.004, 6.56, 18.624], [9.782, 10.107, 19.245], [10.073, 0.966, 18.616], [8.674, 7.389, 15.867], [2.993, 1.931, 18.425], [8.715, 9.378, 18.354], [0.534, 9.244, 19.221], [7.734, 1.162, 19.227], [4.105, 1.134, 19.102], [6.323, 8.244, 19.502], [7.796, 2.525, 20.199], [1.357, 0.977, 16.909], [6.8, 6.112, 20.741], [1.713, 6.543, 15.294], [1.498, 2.165, 13.899], [6.791, 9.704, 11.898], [5.456, 9.519, 14.453], [5.013, 7.967, 22.186], [3.63, 5.83, 19.467], [10.377, 5.652, 17.083], [7.896, 5.953, 13.873], [7.406, 5.187, 16.232], [10.188, 4.888, 14.424]]}, "structure_after_r2SCAN": {"cell_angstrom": [10.5, 10.5, 32.0], "elements": "Si Si Si Si O Si O O O O O O O O Si O Si O O O O Si Si O Si O Si Si O Si O Si O O Si O O Si Si O Si O O O Si O Si O O O O O O O O Si O O O Si O O O O O O Si O O O Si O O O O Hf Hf Hf O O Hf O Hf O Hf O O Hf O O Hf Hf O O Hf Hf O O Hf Hf O O O O Hf O O Hf O Hf O O Hf O O O O O O O Hf O O O O Hf Hf O O O O O Hf Hf O O O O O O O O Hf Hf O O O P V O P O O V O P P V O O O V O O P O O O O O O P O V O O O O O O O V O O O O", "tags": "101101010100101010011001100100000010100100011100110111110010110101011110122222222111122111122121111111221112212121212212111211212211122212122222111111111111111111111111111111111111111111", "positions_angstrom": [[5.164, 9.732, 12.126], [0.029, 0.477, 6.269], [3.98, 1.744, 11.551], [1.332, 1.17, 9.938], [0.359, 4.674, 5.63], [9.214, 2.586, 11.091], [9.82, 3.483, 7.652], [8.542, 1.248, 11.725], [0.684, 6.24, 7.84], [4.2, 8.134, 15.791], [0.181, 1.954, 5.618], [3.672, 9.9, 7.921], [10.158, 7.653, 9.965], [10.15, 7.222, 5.641], [4.45, 3.88, 9.551], [7.643, 7.976, 5.719], [10.289, 6.232, 9.173], [6.54, 6.491, 7.517], [8.519, 3.264, 5.349], [4.76, 10.12, 10.432], [1.278, 8.276, 11.98], [5.299, 6.483, 8.529], [2.772, 0.63, 7.32], [3.601, 2.916, 12.707], [8.218, 10.177, 11.355], [7.267, 3.893, 7.571], [9.726, 9.904, 8.79], [1.97, 4.989, 10.966], [4.418, 3.445, 8.02], [9.18, 8.419, 6.146], [9.658, 9.838, 5.47], [4.358, 3.107, 6.45], [4.987, 6.878, 5.438], [2.139, 1.494, 8.548], [9.201, 5.25, 12.959], [1.559, 10.446, 6.478], [4.045, 8.482, 12.214], [0.732, 6.16, 6.21], [6.57, 6.749, 5.929], [5.254, 7.976, 9.118], [3.713, 6.039, 6.101], [9.44, 8.628, 7.765], [3.912, 6.239, 7.705], [4.88, 2.619, 10.5], [4.147, 9.154, 9.304], [2.783, 6.269, 11.492], [8.556, 4.02, 8.526], [9.779, 0.637, 7.714], [4.719, 0.747, 12.556], [9.758, 6.542, 12.207], [2.232, 6.563, 5.708], [0.202, 2.221, 10.497], [5.347, 5.257, 9.631], [9.326, 9.177, 12.018], [8.338, 3.135, 9.845], [10.258, 7.95, 11.575], [7.074, 5.351, 5.278], [8.817, 5.601, 8.849], [9.153, 3.844, 12.17], [9.993, 3.36, 6.041], [0.587, 5.261, 10.208], [2.534, 1.192, 11.035], [3.708, 4.437, 5.753], [0.567, 10.227, 9.705], [3.584, 1.677, 6.361], [1.509, 4.092, 12.281], [7.146, 3.866, 5.947], [2.917, 4.143, 10.007], [2.822, 8.396, 9.888], [8.426, 10.042, 9.742], [2.756, 7.898, 11.428], [5.812, 2.971, 5.716], [0.717, 4.931, 22.83], [0.94, 6.358, 26.336], [7.943, 6.358, 26.329], [4.443, -0.261, 24.859], [6.192, 2.404, 25.959], [7.942, -0.259, 24.86], [6.192, 3.874, 24.566], [9.695, 6.403, 24.374], [9.692, 2.404, 25.966], [8.25, 7.693, 22.336], [9.942, 4.701, 18.866], [0.3, 7.766, 21.713], [1.659, 7.567, 20.205], [6.194, 6.402, 24.374], [9.693, 3.875, 24.575], [5.963, 0.95, 22.127], [0.786, -0.116, 22.72], [4.673, 5.074, 22.696], [9.473, 9.386, 22.244], [7.943, 4.989, 24.856], [7.938, 3.552, 26.386], [1.582, 2.605, 21.997], [0.943, 4.991, 24.862], [10.262, 3.187, 22.339], [2.057, 8.926, 14.33], [9.886, 4.652, 20.848], [6.633, 9.976, 18.358], [2.587, 0.696, 21.998], [4.172, 2.275, 22.306], [6.639, 2.461, 20.941], [2.689, 1.155, 24.377], [2.691, 9.127, 24.575], [9.864, 7.457, 17.328], [2.572, 9.23, 21.025], [6.22, 10.158, 20.496], [0.94, -0.258, 24.862], [6.194, 1.152, 24.376], [6.328, 6.265, 22.304], [2.689, 6.406, 24.378], [10.634, 6.594, 19.073], [4.442, 4.99, 24.858], [0.805, 3.214, 18.645], [4.444, 6.356, 26.332], [2.412, 3.948, 14.643], [9.692, 9.126, 24.57], [4.443, 3.549, 26.385], [4.4, -0.263, 22.62], [6.193, 9.124, 24.57], [4.522, 8.96, 20.544], [7.853, -0.002, 22.736], [8.046, 4.997, 22.785], [0.942, 1.109, 26.337], [4.014, 0.878, 20.289], [9.636, 6.205, 22.242], [2.692, 2.403, 25.962], [2.871, 5.24, 17.889], [7.941, 8.8, 26.387], [0.939, 8.801, 26.387], [2.399, 5.686, 20.641], [5.551, 5.822, 18.414], [3.268, 4.009, 21.778], [2.691, 7.654, 25.963], [4.443, 8.798, 26.386], [0.943, 3.552, 26.389], [4.41, 9.858, 18.455], [7.943, 1.109, 26.336], [1.559, 1.031, 19.947], [4.442, 1.107, 26.331], [2.692, 3.876, 24.573], [9.692, 1.155, 24.38], [6.193, 7.652, 25.959], [9.691, 7.653, 25.96], [9.758, 0.773, 15.075], [5.617, 1.393, 18.291], [4.121, 4.053, 20.002], [6.786, 6.513, 19.005], [0.627, 1.532, 15.264], [9.402, 9.955, 20.354], [5.586, 8.603, 15.252], [0.326, 3.176, 15.856], [6.329, 7.249, 14.901], [0.86, 4.837, 15.446], [9.286, 2.115, 20.971], [2.245, 3.208, 13.332], [7.547, 6.243, 15.181], [1.344, 1.609, 18.437], [3.583, 7.441, 19.4], [1.087, 8.151, 16.612], [6.331, 9.315, 16.394], [2.381, 7.919, 15.489], [8.26, 3.637, 18.842], [8.161, 6.364, 18.309], [9.902, 9.895, 18.925], [10.218, 0.727, 18.263], [8.712, 7.171, 15.645], [3.163, 1.676, 18.075], [8.799, 9.187, 18.052], [0.618, 8.985, 18.886], [7.903, 0.967, 18.874], [4.272, 0.899, 18.769], [6.428, 8.026, 19.089], [7.955, 2.316, 19.874], [1.482, 0.887, 16.566], [6.991, 5.934, 20.413], [1.906, 6.264, 15.087], [1.418, 1.935, 13.586], [6.79, 9.646, 11.847], [5.51, 9.412, 13.998], [5.18, 7.684, 21.809], [3.779, 5.566, 19.144], [10.539, 5.46, 16.868], [7.831, 5.751, 13.687], [7.209, 5.118, 16.039], [10.258, 5.042, 14.201]]}, "run_times": ["melt and quench of 2 cells with the learned potential PET-MAD, 64 runs (186 atoms): 2,482 to 6,458 s each on 4 vCPUs (AMD EPYC, Intel Xeon).", "r²SCAN relaxation, 127 runs (186 atoms): 178 to 1,046 s each on 16 vCPUs (AMD EPYC, Intel Xeon).", "HSE06 single point, 4 runs (186 atoms): 775 to 1,343 s each on 16 vCPUs (AMD EPYC, Intel Xeon)."]}